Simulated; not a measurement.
{"property": "how strain changes a hop's barrier", "host": "rock-salt TiN", "formula": "TiN", "defect": "an interstitial C", "symbol": "C_i", "method": "Plane-wave PAW DFT, in a supercell of 128 sites with 4×4×4 k-points, Methfessel–Paxton smearing of 0.2 eV and the defect's own symmetry, at 0 K and without vibrations, dispersion or spin–orbit coupling. The starts are the lowest form and the highest saddle of the lowest path for long-range travel that a search with elastic bands had found in r²SCAN, without strain and with an older build. PBEsol relaxed the atoms to 0.005 eV/Å without strain, and to 0.01 at each strain of the series. The saddle, to twice those forces, came from a minimum-mode search on 2×2×2 k-points that tested its curvature and order once but not its ends, and was mostly followed by relaxations across that mode and our own Newton steps along it. r²SCAN and RPBE each moved the atoms again, without strain. Each method has its own lattice and elastic constants, and its cutoff's middle is 510 eV in PBEsol, 570 eV in r²SCAN and 510 eV in RPBE. Each relaxed cell was searched for lower electronic states of that symmetry. A strained one starts from the unstrained structure and magnetic order, so another form may come lower under strain. Dipoles come from the stress less the perfect supercell's, averaged over the defect's own symmetry.", "known_error": "This kind missed its check against measurements. The main methods missed five measured migration volumes, all small and four of them in metals, by 93% of their mean size on average, and one in its sign. PBEsol came within 15% on average of ten activation volumes of diffusion in Cu, Ag, Au and Al, but those are mostly the vacancy's formation. Five interstitials' anisotropies at rest in bcc metals came within 4% on average, though four were measured only as one range. No compound or saddle's anisotropy was checked. The k-mesh suits the barrier and the migration volume, in which its error mostly cancels, but is coarse for each state's own relaxation volume and dipole. ", "definitions": "Strain and stress are positive in tension. The conventional cell's a lies along x and its b in the plane of x and y, and tensors are listed as xx, yy, zz, yz, xz and xy. The elastic dipole is minus the formation energy's slope in the strain, with the atoms' chemical potentials fixed. The relaxation volume is that energy's slope in the pressure, where 1 Å³ is 6.24 meV/GPa. It's the crystal's change of volume at a fixed number of sites. An atom's listed neighbours are only its nearest, and may leave out bonds that are over about a tenth longer. The barrier is the saddle's energy over the lowest form's, which needn't lie beside it, and leaves out the defect's formation. The migration dipole is the saddle's less the mean over the lowest form's orientations, and a positive migration volume means that pressure raises the barrier. Under biaxial strain the crystal is a film on the named plane with a free face, and under uniaxial stress a bar along the named direction with free sides, both by linear elasticity. Slopes are for the printed orientation under each equivalent plane or direction. The series takes at each sign the one that lowers the energy most, as if the defect could turn, and does so for the form and the saddle separately, so it gives the easiest copy of this hop, which needn't be enough for long-range travel. The barrier's slopes hold only while a strain splits the lowest form's orientations by less than kT.", "notes": [], "host_crystal": {"space_group": "Fm-3m", "a_b_c_Å": {"PBEsol": [4.204, 4.204, 4.204], "r²SCAN": [4.232, 4.232, 4.232], "RPBE": [4.274, 4.274, 4.274]}, "volume_per_atom_Å3": {"PBEsol": 9.29, "r²SCAN": 9.47, "RPBE": 9.76}, "bulk_modulus_GPa": {"PBEsol": 301, "r²SCAN": 296, "RPBE": 262}, "elastic_constants_in_PBEsol_GPa": {"C11": 644, "C12": 129, "C44": 173}}, "lowest_form": {"structure_in_PBEsol": {"point_group_within_0.04_Å": "3m", "in_words": "One C has 1 N at 1.36 Å and 3 Ti at 2.12 Å, and lies on a site of N, which in the perfect crystal has 6 neighbours at a mean 2.10 Å. One N lies between the sites, with 1 C at 1.36 Å, 3 Ti at 1.90 Å and 1 Ti at 2.07 Å.", "nearest_atoms_Å": ["N -0.39 -0.39 -0.39", "C 0.39 0.39 0.39", "Ti 0.46 0.46 -1.86", "Ti -1.86 0.46 0.46", "Ti 0.46 -1.86 0.46", "Ti -1.59 -1.59 -1.59", "Ti 0.39 2.52 0.39", "Ti 0.39 0.39 2.52", "Ti 2.52 0.39 0.39"]}, "Bader_charges_and_volumes_in_PBEsol": "C -0.79 e and 9.3 Å³; N -1.34 e and 7.3 Å³; the perfect host's N -1.73 e and 10.8 Å³; the perfect host's Ti +1.73 e and 7.8 Å³", "elastic_dipole_eV": {"PBEsol": [20.3, 20.3, 20.3, -3.6, -3.6, -3.6], "r²SCAN": [20.9, 20.9, 20.9, -3.0, -3.0, -3.0], "RPBE": [19.6, 19.6, 19.6, -2.9, -2.9, -2.9]}, "relaxation_volume_Å3": {"PBEsol": 10.8, "r²SCAN": 11.3, "RPBE": 12.0}}, "saddle": {"structure_in_PBEsol": {"point_group_within_0.04_Å": "m", "in_words": "One C lies between the sites, with 1 N at 1.38 Å, 1 N at 1.73 Å and 4 Ti at 1.92 to 2.10 Å. The host's other largest moves are Ti by 0.31 Å and Ti by 0.31 Å.", "nearest_atoms_Å": ["C 0.00 0.00 0.00", "N -0.87 0.87 -0.63", "N 1.11 -1.11 -0.71", "Ti -1.15 -1.38 -0.68", "Ti 1.38 1.15 -0.68", "Ti 1.03 -1.03 1.45", "Ti -0.97 0.97 1.59"]}, "Bader_charges_and_volumes_in_PBEsol": "C -0.24 e and 6.0 Å³", "elastic_dipole_eV": {"PBEsol": [18.2, 18.2, 16.4, 2.2, -2.2, 10.3], "r²SCAN": [18.4, 18.4, 16.8, 1.9, -1.9, 11.4], "RPBE": [17.6, 17.6, 16.2, 2.0, -2.0, 10.5]}, "relaxation_volume_Å3": {"PBEsol": 9.4, "r²SCAN": 9.6, "RPBE": 10.5}}, "hop": {"largest_moves_between_its_ends": "C by (-0.3, 0.3, 0.2) Å", "barrier_eV": {"PBEsol": 1.55, "r²SCAN": 1.91, "RPBE": 1.7}, "migration_dipole_eV": {"PBEsol": [-2.1, -2.1, -4.0, 2.2, -2.2, 10.3], "r²SCAN": [-2.6, -2.6, -4.2, 1.9, -1.9, 11.4], "RPBE": [-2.0, -2.0, -3.3, 2.0, -2.0, 10.5]}, "migration_volume_Å3": {"PBEsol": -1.5, "r²SCAN": -1.7, "RPBE": -1.5}, "slopes_of_the_barrier": {"meV_per_%_of_biaxial_strain": {"(0 0 1)": {"PBEsol": 26, "r²SCAN": 33, "RPBE": 25}, "(0 1 0), (1 0 0)": {"PBEsol": 52, "r²SCAN": 56, "RPBE": 44}}, "meV_per_%_of_strain_under_uniaxial_stress": {"[1 0 0], [0 1 0]": {"PBEsol": 11, "r²SCAN": 14, "RPBE": 10}, "[0 0 1]": {"PBEsol": 33, "r²SCAN": 33, "RPBE": 26}}}, "classical_rates_with_an_assumed_prefactor_of_1e13_per_s": {"at_400_°C": {"log10_of_hops_per_s": {"PBEsol": 1.4, "r²SCAN": -1.3, "RPBE": 0.2}, "factor_at_1_GPa_of_pressure": {"PBEsol": 1.2, "r²SCAN": 1.2, "RPBE": 1.2}, "range_of_the_methods_in_decades": 2.7}}}, "agreement_of_the_methods": "Each of the defect's volumes and slopes has 3 methods. Of the 7 that aren't close to zero, they agree on every sign, and their range is a median 20% of the largest size.", "series_in_PBEsol": {"hydrostatic_pressure": {"volume_change_%": [-1.5, 0.0, 1.5], "pressure_GPa": [4.67, 0.0, -4.36], "lowest_form": {"mean_distance_from_C_to_its_1_nearest_N_Å": [1.359, 1.362, 1.365]}, "saddle": {"mean_distance_from_C_to_its_1_nearest_N_Å": [1.378, 1.381, 1.383]}, "barrier_eV": [1.506, 1.548, 1.588]}, "biaxial_strain_on_(0 0 1)_unless_another_is_named": {"strain_%": [-2.0, -1.0, 0.0, 1.0, 2.0], "stress_GPa": [-16.43, -7.69, 0.0, 6.76, 12.67], "volume_change_per_unit_strain": 1.6, "lowest_form": {"mean_distance_from_C_to_its_1_nearest_N_Å": [1.356, 1.359, 1.362, 1.364, 1.366]}, "saddle": {"plane": ["(0 1 0)", "(0 1 0)", null, "(0 0 1)", "(0 0 1)"], "mean_distance_from_C_to_its_1_nearest_N_Å": [1.375, 1.378, 1.381, 1.384, 1.386]}, "barrier_eV": [1.477, 1.503, 1.548, 1.583, 1.635]}, "uniaxial_stress_along_[1 0 0]_unless_another_is_named": {"strain_%": [-1.0, 0.0, 1.0], "stress_GPa": [-6.35, 0.0, 5.67], "volume_change_per_unit_strain": 0.67, "lowest_form": {"mean_distance_from_C_to_its_1_nearest_N_Å": [1.361, 1.362, 1.363]}, "saddle": {"direction": ["[0 0 1]", null, "[1 0 0]"], "mean_distance_from_C_to_its_1_nearest_N_Å": [1.38, 1.381, 1.382]}, "barrier_eV": [1.52, 1.548, 1.566]}}, "run_times": ["PBEsol relaxation and search for lower states of the perfect supercell, in the DFT code (128 atoms): 54 s on 32 vCPUs (AMD EPYC).", "PBEsol relaxation and search for lower states, in the DFT code (129 atoms): 429 s on 32 vCPUs (Intel Xeon).", "PBEsol relaxations and searches for lower states under strain of the perfect supercell, in the DFT code, 5 runs (128 atoms): 111 to 701 s each on 32 vCPUs (AMD EPYC).", "PBEsol relaxations and searches for lower states under strain, in the DFT code, 3 runs (129 atoms): 475 to 2,133 s each on 32 vCPUs (AMD EPYC, Intel Xeon).", "PBEsol saddle search, in the DFT code (129 atoms): 529 s on 32 vCPUs (Intel Xeon).", "PBEsol saddle search and search for lower states, in the DFT code (129 atoms): 1,187 s on 32 vCPUs (Intel Xeon).", "PBEsol saddle searches and searches for lower states under strain, in the DFT code, 3 runs (129 atoms): 1,564 to 3,078 s each on 32 vCPUs (AMD EPYC, Intel Xeon).", "r²SCAN relaxation and search for lower states of the perfect supercell, in the DFT code (128 atoms): 100 s on 32 vCPUs (AMD EPYC).", "r²SCAN relaxation and search for lower states, in the DFT code (129 atoms): 473 s on 32 vCPUs (AMD EPYC).", "r²SCAN saddle search and search for lower states, in the DFT code (129 atoms): 1,366 s on 32 vCPUs (AMD EPYC).", "RPBE relaxation and search for lower states of the perfect supercell, in the DFT code (128 atoms): 62 s on 32 vCPUs (AMD EPYC).", "RPBE relaxation and search for lower states, in the DFT code (129 atoms): 800 s on 32 vCPUs (Intel Xeon).", "RPBE saddle search and search for lower states, in the DFT code (129 atoms): 2,465 s on 32 vCPUs (Intel Xeon)."]}